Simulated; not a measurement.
{"material": "amorphous SiO₂/largely crystalline HfO₂ with an oxide layer of 50% Ba and 50% Ca", "family": "dipole layers between amorphous silica and largely crystalline hafnia", "design": {"dopant": "Ca", "codopant": "Ba", "share": 50}, "added_cations_1e14_per_cm2": {"Ba": 3.63, "Ca": 3.63}, "method": "Learned potentials made this structure. NEP89 quenched the two films, and PET-MAD relaxed them, and then, with every mass set to 25 u, melted the middle of the stack at 5000 K, held it at 3200 K for 4.5 ps, cooled it to 1400 K in 9 ps and then to 100 K, and relaxed it. r²SCAN at 500 eV (PAW, Γ point, dipole correction) then relaxed it for up to 12 steps, towards 0.12 eV/Å. Atoms tagged 0 stayed where the potentials put them, and those tagged 2 moved as one body. The undoped stacks' and crystalline oxides' values were calculated beforehand in the DFT code, with the same PAW files. A threshold shift is the vacuum step of a blank, which is the same stack with a layer of HfO₂, less this stack's.", "check_against_measurements": "This method missed its check: for six elements, differences between mean shifts were 0.32 V off, where 0.25 was allowed and predicting no change gives 0.44. That supports a large change's direction, and not its size. The other quantities are unchecked. No measured shift was compared for Ba. No measured shift was compared for Ca.", "limits": "There is no silicon channel, gate metal or fixed charge, and the layer was put at the interface by hand. The potentials have no explicit long-range electrostatics. PET-MAD's energies favour large dipoles more than r²SCAN's do, so it probably exaggerates differences between layers. The slab's free faces can set its gap. The melt's height is fixed by an assumed volume for each oxide, which the added thickness mostly repeats.", "note": "This is one small glass. Its step scatters from glass to glass by 0.6 to 1.2 V, depending on the layer, so only the mean of many is a prediction. A state's shares are as the DFT code divides it among the atoms, and another division would give other shares.", "zero_of_the_shifts": "The blank only adds HfO₂ to HfO₂, which should shift nothing, yet its vacuum step lies 0.26 ± 0.05 V from that of the stack with no layer, for an unknown cause. So the zero of these shifts is unsure by about that much, and those from the blank were mostly more negative than the measured ones.", "threshold_shift_of_all_cells_V": {"mean": -1.093, "standard_error": 0.077, "cells": 128, "mean_from_the_stack_with_no_layer": -0.828}, "r2SCAN": {"vacuum_step_hafnia_less_silica_eV": -1.552, "slab_gap_eV": 3.743, "highest_filled_state_shares": {"O": 0.95, "Si": 0.04, "Hf": 0.0, "Ba": 0.01, "Ca": 0.0}, "lowest_empty_state_shares": {"O": 0.41, "Si": 0.0, "Hf": 0.56, "Ba": 0.02, "Ca": 0.01}, "threshold_shift_V": -0.343, "largest_force_left_eV_per_angstrom": 0.07, "dopants": {"Ba": {"effective_coordination_number": 5.71, "oxygen_bond_angstrom": 2.744, "share_of_its_oxygens_on_Si": 0.52, "share_of_its_oxygens_on_Hf": 0.57}, "Ca": {"effective_coordination_number": 5.39, "oxygen_bond_angstrom": 2.35, "share_of_its_oxygens_on_Si": 0.53, "share_of_its_oxygens_on_Hf": 0.53}}, "Si_O_Si_bridges": 41, "oxygens_on_one_Si": 14, "O_O_bonds": 0}, "structure_from_the_learned_potentials": {"cell_angstrom": [10.5, 10.5, 29.0], "elements": "O O O O Si Si O Si Si Si Si O O Si O O O O Si O O O Si O O O Si Si O Si Si Si Si O O O O Si O O O Si O Si O O O O Si O O O O O O Si Si O Si O O O O O Si O O O O Si O O Hf O O O O O O O O O O O O O O Hf O Hf O Hf O O Hf O O O O O Hf Hf O Hf O O O O O Hf O Hf Hf Hf O Hf O Hf O Hf O O O O O O Hf Hf Hf O Hf O O O Hf Hf Hf O O O O Hf Hf O Ba O O O Ca O Ca O Ba Ca O O O Ba Ca Ba", "tags": "1110011010111111010010010010010001010111011110111000001101001110101001011121111211222112221122121211212122222221122212121212111222121121211211121111111111111111", "positions_angstrom": [[1.288, 2.836, 10.087], [6.544, 5.626, 13.632], [2.196, 2.103, 12.45], [1.158, 9.436, 7.182], [10.282, 9.322, 7.989], [5.704, 2.483, 12.875], [8.006, 10.076, 16.463], [3.871, 9.848, 6.497], [1.582, 1.57, 11.088], [7.702, 5.45, 6.448], [3.776, 0.233, 9.376], [3.607, 7.186, 10.241], [1.282, 5.32, 11.053], [5.286, 5.542, 12.546], [3.614, 9.357, 12.939], [9.643, 2.887, 12.374], [6.388, 6.367, 6.249], [1.496, 8.327, 14.31], [8.786, 3.986, 8.841], [4.925, 8.612, 6.327], [10.236, 4.633, 9.02], [4.45, 1.598, 8.818], [5.206, 7.167, 7.01], [8.917, 9.134, 11.817], [5.641, 7.363, 8.575], [8.546, 9.056, 5.409], [2.962, 8.959, 14.425], [4.771, 2.083, 7.305], [7.656, 3.997, 5.714], [1.176, 4.456, 9.715], [1.164, 9.407, 5.571], [3.706, 4.853, 7.905], [9.131, 0.048, 5.812], [4.777, 4.975, 9.12], [3.899, 6.18, 6.969], [8.163, 3.544, 10.224], [9.299, 10.493, 7.441], [8.524, 2.426, 11.335], [6.228, 9.207, 12.363], [4.945, 3.857, 12.413], [9.624, 7.906, 7.528], [9.643, 10.263, 10.886], [8.599, 5.727, 15.199], [7.729, 9.214, 12.978], [4.676, 10.02, 10.514], [0.422, 7.996, 5.162], [2.396, 0.526, 10.144], [5.851, 6.139, 11.151], [4.943, 6.489, 9.796], [3.931, 3.467, 7.073], [6.352, 2.299, 7.173], [4.395, 0.877, 6.262], [0.125, 0.099, 5.105], [2.744, 9.601, 5.312], [0.207, 3.929, 17.741], [3.931, 0.388, 16.36], [9.46, 7.758, 5.892], [7.834, 7.942, 13.978], [7.792, 2.586, 6.519], [8.871, 6.288, 5.672], [7.138, 2.472, 12.171], [8.636, 0.985, 10.567], [3.914, 6.022, 13.166], [8.246, 1.367, 5.529], [4.867, 10.036, 12.119], [8.867, 2.793, 7.73], [0.406, 0.483, 11.608], [2.251, 5.004, 8.604], [7.91, 5.144, 8.054], [7.31, 6.62, 14.789], [3.472, 9.816, 8.084], [10.298, 9.443, 9.614], [1.788, 2.535, 18.068], [3.984, 9.867, 17.645], [1.522, 9.464, 23.892], [4.958, 1.095, 12.593], [8.702, 7.97, 18.008], [2.832, 4.219, 17.894], [6.063, 8.335, 18.357], [6.764, 5.966, 23.895], [3.156, 9.312, 20.248], [6.093, 2.684, 14.44], [1.836, 7.714, 22.075], [9.579, 9.469, 23.842], [9.576, 5.973, 23.85], [8.443, 2.561, 20.325], [8.363, 3.996, 18.256], [5.617, 0.716, 23.464], [4.366, 4.223, 21.882], [8.208, 5.969, 22.373], [5.96, 0.676, 19.169], [4.546, 7.77, 17.176], [4.366, 0.716, 21.877], [7.092, 4.218, 22.079], [9.343, 2.514, 17.068], [7.091, 0.717, 22.079], [3.004, 6.042, 20.286], [4.322, 5.976, 23.84], [8.383, 5.917, 20.194], [4.701, 5.965, 18.016], [5.62, 4.218, 23.467], [3.879, 0.494, 19.461], [7.09, 7.718, 22.082], [3.986, 4.528, 19.456], [1.839, 0.716, 22.075], [9.618, 0.718, 21.889], [9.578, 2.467, 23.844], [6.765, 9.468, 23.895], [1.837, 4.22, 22.07], [2.954, 9.465, 22.359], [4.323, 9.469, 23.832], [10.466, 0.618, 19.945], [2.047, 7.668, 19.588], [0.374, 0.716, 23.47], [9.618, 4.22, 21.89], [5.616, 7.717, 23.468], [0.475, 9.026, 19.652], [0.374, 4.217, 23.471], [7.226, 2.092, 17.111], [0.372, 7.715, 23.473], [0.395, 6.264, 19.478], [1.52, 5.962, 23.893], [8.419, 9.506, 20.2], [1.521, 2.47, 23.886], [0.677, 1.694, 16.544], [3.387, 2.483, 19.931], [7.167, 0.995, 15.338], [2.957, 5.968, 22.362], [8.206, 9.468, 22.371], [4.324, 2.468, 23.831], [9.791, 4.319, 19.683], [6.765, 2.467, 23.891], [8.935, 2.341, 15.159], [2.472, 7.645, 17.707], [8.208, 2.467, 22.37], [9.416, 7.658, 19.803], [2.956, 2.469, 22.357], [5.875, 4.041, 19.254], [0.52, 2.607, 19.84], [9.619, 7.714, 21.889], [1.783, 0.623, 18.902], [6.949, 2.479, 19.04], [7.469, 9.663, 18.326], [4.366, 7.716, 21.879], [4.249, 4.343, 15.672], [9.292, 0.841, 18.369], [7.95, 0.108, 13.726], [1.735, 4.13, 14.679], [7.022, 6.013, 18.165], [3.976, 8.065, 15.294], [2.513, 4.334, 12.581], [6.285, 6.796, 16.024], [0.729, 5.917, 15.98], [0.679, 2.181, 14.139], [2.755, 10.393, 15.304], [5.329, 0.29, 15.597], [3.581, 1.803, 17.069], [1.703, 7.82, 11.435], [8.215, 3.958, 13.817], [0.33, 9.603, 16.607]]}, "structure_after_r2SCAN": {"cell_angstrom": [10.5, 10.5, 29.0], "elements": "O O O O Si Si O Si Si Si Si O O Si O O O O Si O O O Si O O O Si Si O Si Si Si Si O O O O Si O O O Si O Si O O O O Si O O O O O O Si Si O Si O O O O O Si O O O O Si O O Hf O O O O O O O O O O O O O O Hf O Hf O Hf O O Hf O O O O O Hf Hf O Hf O O O O O Hf O Hf Hf Hf O Hf O Hf O Hf O O O O O O Hf Hf Hf O Hf O O O Hf Hf Hf O O O O Hf Hf O Ba O O O Ca O Ca O Ba Ca O O O Ba Ca Ba", "tags": "1110011010111111010010010010010001010111011110111000001101001110101001011121111211222112221122121211212122222221122212121212111222121121211211121111111111111111", "positions_angstrom": [[1.35, 2.798, 10.021], [6.788, 5.67, 13.577], [2.331, 2.14, 12.384], [1.158, 9.436, 7.182], [10.282, 9.322, 7.989], [5.891, 2.505, 12.88], [8.249, 10.183, 16.483], [3.871, 9.848, 6.497], [1.663, 1.574, 11.063], [7.702, 5.45, 6.448], [3.833, 0.214, 9.377], [3.678, 7.162, 10.322], [1.356, 5.279, 11.078], [5.499, 5.572, 12.532], [3.762, 9.395, 12.908], [9.815, 2.922, 12.251], [6.388, 6.367, 6.249], [1.74, 8.331, 14.348], [8.786, 3.986, 8.841], [4.925, 8.612, 6.327], [10.238, 4.612, 9.078], [4.45, 1.598, 8.818], [5.206, 7.167, 7.01], [9.021, 9.158, 11.792], [5.641, 7.363, 8.575], [8.546, 9.056, 5.409], [3.2, 8.988, 14.416], [4.771, 2.083, 7.305], [7.656, 3.997, 5.714], [1.202, 4.435, 9.73], [1.164, 9.407, 5.571], [3.706, 4.853, 7.905], [9.131, 0.048, 5.812], [4.782, 4.975, 9.122], [3.899, 6.18, 6.969], [8.137, 3.533, 10.211], [9.299, 10.493, 7.441], [8.648, 2.432, 11.281], [6.373, 9.291, 12.382], [5.18, 3.889, 12.38], [9.624, 7.906, 7.528], [9.748, 10.281, 10.869], [8.862, 5.77, 15.122], [7.878, 9.273, 12.978], [4.804, 10.048, 10.492], [0.422, 7.996, 5.162], [2.471, 0.477, 10.18], [5.98, 6.159, 11.105], [4.994, 6.479, 9.804], [3.931, 3.467, 7.073], [6.352, 2.299, 7.173], [4.395, 0.877, 6.262], [0.125, 0.099, 5.105], [2.744, 9.601, 5.312], [0.523, 3.995, 17.701], [4.206, 0.427, 16.312], [9.46, 7.758, 5.892], [8.015, 7.998, 13.961], [7.792, 2.586, 6.519], [8.871, 6.288, 5.672], [7.332, 2.402, 12.212], [8.767, 1.002, 10.497], [4.146, 6.02, 13.216], [8.246, 1.367, 5.529], [5.006, 10.095, 12.096], [8.867, 2.793, 7.73], [0.5, 0.489, 11.619], [2.251, 5.004, 8.604], [7.91, 5.144, 8.054], [7.558, 6.647, 14.74], [3.472, 9.816, 8.084], [10.371, 9.443, 9.605], [2.096, 2.595, 18.017], [4.314, 9.918, 17.601], [1.93, 9.537, 23.876], [5.079, 1.153, 12.585], [9.042, 8.042, 17.996], [3.148, 4.272, 17.87], [6.387, 8.379, 18.329], [7.172, 6.038, 23.878], [3.524, 9.385, 20.221], [6.299, 2.743, 14.437], [2.244, 7.786, 22.059], [9.987, 9.542, 23.826], [9.984, 6.046, 23.833], [8.795, 2.639, 20.306], [8.693, 4.069, 18.248], [6.025, 0.789, 23.447], [4.774, 4.296, 21.866], [8.616, 6.042, 22.357], [6.316, 0.738, 19.118], [4.879, 7.813, 17.136], [4.774, 0.789, 21.861], [7.5, 4.291, 22.063], [9.639, 2.592, 17.018], [7.499, 0.79, 22.062], [3.382, 6.116, 20.268], [4.73, 6.049, 23.824], [8.751, 5.987, 20.18], [5.024, 6.002, 17.976], [6.028, 4.29, 23.45], [4.217, 0.557, 19.405], [7.498, 7.79, 22.065], [4.321, 4.591, 19.414], [2.247, 0.789, 22.059], [10.026, 0.79, 21.872], [9.986, 2.54, 23.828], [7.173, 9.54, 23.879], [2.245, 4.293, 22.053], [3.362, 9.538, 22.343], [4.731, 9.541, 23.816], [10.797, 0.685, 19.908], [2.405, 7.736, 19.583], [0.782, 0.788, 23.454], [10.026, 4.293, 21.874], [6.024, 7.79, 23.451], [0.83, 9.094, 19.617], [0.782, 4.289, 23.454], [7.518, 2.221, 17.067], [0.78, 7.787, 23.457], [0.751, 6.333, 19.46], [1.928, 6.035, 23.877], [8.789, 9.579, 20.192], [1.929, 2.542, 23.87], [0.952, 1.746, 16.51], [3.747, 2.54, 19.895], [7.42, 1.075, 15.332], [3.365, 6.04, 22.345], [8.614, 9.54, 22.355], [4.732, 2.541, 23.815], [10.146, 4.386, 19.658], [7.173, 2.54, 23.874], [9.208, 2.42, 15.107], [2.821, 7.697, 17.705], [8.616, 2.54, 22.353], [9.775, 7.725, 19.785], [3.364, 2.542, 22.341], [6.215, 4.104, 19.252], [0.868, 2.67, 19.803], [10.027, 7.787, 21.873], [2.109, 0.683, 18.858], [7.296, 2.558, 19.018], [7.783, 9.725, 18.346], [4.774, 7.789, 21.863], [4.534, 4.428, 15.636], [9.589, 0.925, 18.353], [8.167, 0.152, 13.728], [1.986, 4.156, 14.637], [7.34, 6.071, 18.162], [4.27, 8.138, 15.261], [2.742, 4.36, 12.524], [6.551, 6.811, 15.989], [1.036, 5.965, 15.955], [0.911, 2.226, 14.124], [3.006, 10.429, 15.286], [5.587, 0.352, 15.521], [3.865, 1.84, 17.026], [1.759, 7.849, 11.453], [8.473, 4.003, 13.733], [0.644, 9.645, 16.635]]}, "run_times": ["melt and quench of 2 cells with the learned potential PET-MAD, 64 runs (160 atoms): 1,966 to 6,242 s each on 4 vCPUs (AMD EPYC, Intel Xeon).", "r²SCAN relaxation, 128 runs (160 atoms): 118 to 1,112 s each on 16 vCPUs (AMD EPYC, Intel Xeon).", "HSE06 single point, 4 runs (160 atoms): 519 to 1,405 s each on 16 vCPUs (AMD EPYC, Intel Xeon)."]}